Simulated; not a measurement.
{"formula": "BaLa3Cr3TiO12", "space_group": "Pmmm", "property": "effective masses", "method": {"name": "r²SCAN+U without spin–orbit coupling or phonons, as the bare bands' conductivity masses, averaged over each edge's carriers at 300 K", "program": "The DFT code and BoltzTraP2 26.3.1"}, "notes": ["A carrier's mass is the harmonic mean over directions.", "The distance to the next band is the least at one k-point, among the states within 0.1 eV of the edge.", "The moments are held in their order, which a real crystal may have lost at 300 K. Another order, even of nearly the same energy, can halve or double a heavy mass.", "Values are capped at 50 mₑ. A heavier mass is only rough, and the interpolation's noise can make it far too light.", "The calculated cell is nearly 8 copies of a smaller one. That folds the bands, so the next band can be the same one, brought from another wavevector.", "These masses can depend strongly on the U, and with the same U two codes differed by a quarter in one of our tests. Real carriers in such a crystal may hop as small polarons, which are left out.", "The remaining notes are on the crystal's structure and ground state.", "In our tests on oxides, the gap in r²SCAN with a U missed measured ones by 0.5 eV on average, and was about as often too wide as too narrow.", "r²SCAN+U can choose the wrong magnetic order, or give one to a crystal that really has none."], "caution": "Some of these results are doubtful; see the notes after them.", "structure": {"cell": {"a": 3.905, "b": 5.549, "c": 11.009}, "sites": [["Ba", "1a", 0, 0, 0], ["La", "1c", 0, 0, 0.5], ["La", "2r", 0, 0.5, 0.2565], ["Cr", "1h", 0.5, 0.5, 0.5], ["Cr", "2s", 0.5, 0, 0.2521], ["Ti", "1f", 0.5, 0.5, 0], ["O", "1e", 0, 0.5, 0], ["O", "1g", 0, 0.5, 0.5], ["O", "2q", 0, 0, 0.2608], ["O", "4v", 0.5, 0.2508, 0.376], ["O", "4v", 0.5, 0.2628, 0.1303]], "relaxed_in": "r²SCAN+U (U = 1 eV on Cr and 1.4 eV on Ti)", "starting_structure": "a calculated one from the Materials Project"}, "values": {"electron_mass_mₑ": 3.8, "electron_masses_by_direction_mₑ": {"along a": 1.3, "along b": "over 50", "along c": "over 50"}, "electron_density_of_states_mass_mₑ": 8.6, "effective_density_of_conduction_states_at_300_K_per_cm3": 6.3e+20, "distance_to_the_next_conduction_band_of_its_spin_eV": 0.11, "hole_mass_mₑ": 5.5, "hole_masses_by_direction_mₑ": {"along a": 2.8, "along b": 7.2, "along c": 19}, "hole_density_of_states_mass_mₑ": 8.5, "effective_density_of_valence_states_at_300_K_per_cm3": 6.2e+20, "distance_to_the_next_valence_band_of_its_spin_eV": 0.0}, "ground_state": {"method": "r²SCAN+U", "program": "dft", "energy_above_hull_meV_per_atom": 26, "magnetic_order": "antiferromagnetic"}, "notes_on_the_results": {"notes": ["Electrons: 1.30 mₑ along a, 220 along b and 300 along c, with a harmonic mean of 3.85. Their density-of-states mass, with all bands and valleys, is 8.57 mₑ. At the edge's own wavevector, the next band of its spin lies 0.13 eV higher. Among the states within 0.1 eV of the edge, that vertical distance falls to about 0.11 eV."], "on_the_method": {"known_error": "We have no test on magnets or on bands as narrow as its electrons' and holes', whose masses depend strongly on the functional and the U, and whose real carriers often hop as small polarons."}}, "run_times": {"this_property": ["r²SCAN+U single point with band energies, 8 runs (40 atoms, 105 k-points, spin-polarised): from 33 s (bands at 1 k-point) to 3.3 min (bands at 228 k-points) on 16 vCPUs (AMD EPYC), summing to 20 min.", "BoltzTraP2, band interpolation and Boltzmann transport (40 atoms, 26 bands, 410 irreducible k-points): 9 s on 4 vCPUs (AMD EPYC).", "Together these used 5.3 vCPU-hours."]}}